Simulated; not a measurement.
{"film": "amorphous HfO₂", "guest": "Tl", "method": "Plane-wave PAW DFT in our DFT code, at Γ, in fixed periodic cells with one added atom of the guest. Many starts were proposed by a learned potential, and r²SCAN found every structure here, with a cutoff of 330 eV, coarse grids and a held total spin. Energies are single points at those structures, with a free spin and the program's search for lower electronic states, in r²SCAN, r²SCAN+rVV10 and PBEsol at 570 eV, and in HSE06 and DD-PBE0 at 510 eV. (The cutoffs are smooth, and the program's warnings quote their upper ends, 10% higher.) Another method may prefer another site, spin or path than r²SCAN's. DD-PBE0 is PBE0 with 1/ε∞ of exact exchange, here 0.23. A full shell with a wide gap was tested for a magnetic state only in r²SCAN. There is no spin–orbit coupling, and no thermal or zero-point term. A cell's highest filled and lowest empty Kohn–Sham levels are given where they lie at the guest, shifted for its images, which can put them outside the gap.", "cells": "The film is modelled by 6 periodic cells, with no surface, which were chosen from 12 for a low energy and a wide gap. First the learned potential PET-MAD-S 1.6 quenched them from the melt at a median rate of about 70 K/ps, with springs to keep hot anions from pairing. r²SCAN, in an earlier build of our DFT code, then aged each by keeping whichever of over 100 local disturbances lowered it, and r²SCAN+rVV10 relaxed it to zero stress. This record uses 4 of them.", "check_against_measurements": "We found no measured energy of solution or charge level to check these against. Ten ions' bonds in silica, two silicate glasses and As₂Se₃ were a mean of 3.7% from those in X-ray absorption, and mostly too long, which missed our mark of 3%. The measured ions have compensating charges nearby, which these lack, and six are in a glass of another composition.", "known_errors": "Cells scatter by a median 0.14 eV, and in 10 trials another seed's first search moved the stablest energy by a mean of 0.15 eV (each about 6% of a typical one), and at worst by 0.65 eV. In cells four times as large, 9 energies at charge +1 moved by a mean of 0.02 eV (about 1%), 16 at +2 by 0.10 eV (2%), and 10 at higher charges by 0.25 eV (5%), and at worst by 0.53 eV. About a tenth of charged sites have a potential that is centred away from the guest, and can be further off. VASP's r²SCAN, at the same structures, differed from 21 energies of solution by a mean of 0.04 eV (1.5%). A search twice as hard found a site over 0.1 eV lower for 16 of 81 charges, and ended that much higher for 3. Real films have rarer and deeper sites, and other defects, than a few small cells do, and their density may differ.", "film_alone": {"atoms_in_a_cell": {"Hf": 36, "O": 72}, "density_g_per_cm3": 9.71, "r²SCAN_permittivity_at_Γ_as_a_median_of_three_cells": {"static": 19.0, "optical": 4.43}, "gap_at_Γ_eV": {"r²SCAN": 4.46, "r²SCAN+rVV10": 4.43, "PBEsol": 3.91, "HSE06": 5.57, "DD-PBE0": 6.14}}, "definitions": "An energy of solution is that of moving one atom from its own crystal (hcp Tl, relaxed in each semilocal method on a dense mesh), or from the vacuum, to the lowest site found in a cell. Any electrons go to or from the middle of that method's gap. A real contact sets another Fermi level, and each eV higher adds the charge × 1 eV, so a negative energy needn't mean that the metal dissolves. A charge is the whole cell's, and needn't be the guest's oxidation state. Its images are corrected by Kumagai and Oba's scheme. Charges from 0 to +3 were tried. A learned potential relaxed over 100 starts in a cell, in its voids and its bonds, and at each charge r²SCAN relaxed the lowest few and some others. In cell 1 r²SCAN also started from low sites found there for Mo, K and Ru. In cell 3 r²SCAN also started from low sites found there for Bi and Ba. In cell 4 r²SCAN also started from low sites found there for Pb, In and Cs. The guest replaces no atom, so a slow reaction with the film could end lower. A charge has values only if r²SCAN leaves no loose electron, hole or spin in the film in at least half of the cells, though the film's own bonds may take up or give a pair of electrons. A level under 0 or over the gap lies in a band. Two of the film's atoms count as bonded up to 0.33 Å over their covalent radii's sum, unless both are Si, Ge, B or P and they share two or more N, O or C neighbours. A bond is listed as broken or made only if their distance also changes by over 0.5 Å, and a metal's contacts with metals, Si or Ge aren't listed.", "stablest_charge_at_mid-gap": {"r²SCAN": "+1", "r²SCAN+rVV10": "+1", "PBEsol": "+1", "HSE06": "+1", "DD-PBE0": "+1"}, "its_mean_energy_of_solution_eV": {"from_its_crystal": {"r²SCAN": 0.47, "r²SCAN+rVV10": 0.13, "PBEsol": 0.31}, "from_the_free_atom": {"r²SCAN": -1.62, "r²SCAN+rVV10": -2.23, "PBEsol": -2.07, "HSE06": -1.31, "DD-PBE0": -1.3}}, "references'_moments_μB": {"the_free_atom": 1.0}, "mean_charge_levels_over_the_valence_edge_eV": {"r²SCAN": {"+3/+1": 0.86, "+1/0": 3.6}, "r²SCAN+rVV10": {"+3/+1": 0.86, "+1/0": 3.56}, "PBEsol": {"+3/+1": 0.65, "+1/0": 3.31}, "HSE06": {"+3/+1": 1.64, "+1/0": 4.4}, "DD-PBE0": {"+3/+1": 1.91, "+1/0": 4.67}}, "methods_agree_on": {"the_stablest_charge": true, "the_sign_from_its_crystal": true, "the_sign_from_the_free_atom": true}, "by_charge": {"0": {"mean_from_its_crystal_eV": {"r²SCAN": 1.83, "r²SCAN+rVV10": 1.47, "PBEsol": 1.67}, "mean_from_the_free_atom_eV": {"r²SCAN": -0.25, "r²SCAN+rVV10": -0.88, "PBEsol": -0.72, "HSE06": 0.31, "DD-PBE0": 0.29}, "r²SCAN_lowest_sites": {"cell 1": {"from_its_crystal_eV": 2.83, "film's_bonds_changed": {"broken": {"Hf–O": 6}, "made": {"Hf–O": 6}}, "neighbours_Å": "O 2.51, O 2.56, Hf 2.95, Hf 2.97", "guest's_Bader_charge_e": 0.29, "cell's_moment_μB": 1.0, "guest's_Hirshfeld_moment_μB": 0.27, "highest_filled_level": {"over_the_film's_valence_edge_eV": 3.02, "share_on_the_guest": 0.26}, "atoms_within_3.6_Å_of_the_guest_xyz": "O 0.97 -0.68 -2.21; O -1.39 -1.80 1.18; O 1.15 1.99 1.62; O 2.13 -0.74 1.74; O 0.31 2.30 -1.77; O -1.40 -1.98 -1.64; Hf 0.39 -1.60 2.45; Hf -1.71 2.11 -1.19; O -2.87 0.92 -0.10; O 2.98 0.36 -0.37; O -0.95 3.06 0.51; O -2.01 0.21 -2.54; Hf 2.64 -1.53 -1.24; Hf -0.89 -3.28 -0.16; Hf 1.07 3.35 -0.12; O -1.93 1.39 2.63; Hf 1.58 1.16 -2.98; Hf -3.25 -1.07 -1.10"}, "cell 2": {"from_its_crystal_eV": 1.24, "film's_bonds_changed": {"broken": {"Hf–O": 24}, "made": {"Hf–O": 31}}, "neighbours_Å": "O 2.39, O 2.66, O 2.66, Hf 3.15", "guest's_Bader_charge_e": 0.59, "cell's_moment_μB": 1.0, "guest's_Hirshfeld_moment_μB": 0.14, "atoms_within_3.6_Å_of_the_guest_xyz": "O 0.00 -2.06 1.22; O 2.20 -1.50 0.00; O -2.12 0.04 -1.62; O 1.78 -0.01 -2.06; O -1.08 0.46 2.82; O -2.78 1.00 0.92; Hf -0.58 2.31 2.07; Hf -2.13 2.07 -1.12; O -0.41 -2.49 -1.93; Hf 3.27 0.22 -0.43; O 2.67 1.99 0.36; O -1.11 3.17 0.33; Hf 1.81 -1.97 2.06; O 2.91 -0.10 1.77; Hf 0.88 -1.53 -3.11"}, "cell 3": {"from_its_crystal_eV": 1.83, "film's_bonds_changed": "none", "neighbours_Å": "O 2.54, O 2.63, Hf 3.21", "guest's_Bader_charge_e": 0.44, "cell's_moment_μB": 1.0, "guest's_Hirshfeld_moment_μB": 0.25, "highest_filled_level": {"over_the_film's_valence_edge_eV": 3.49, "share_on_the_guest": 0.25}, "atoms_within_3.6_Å_of_the_guest_xyz": "O -1.73 -1.38 1.25; O 0.84 -2.45 0.48; O 0.64 0.71 -2.54; O -1.27 1.18 2.11; O 0.63 2.82 0.36; O -2.05 -0.91 -1.91; O 1.33 0.86 2.53; Hf 1.01 2.42 -1.70; O 2.63 1.57 -0.65; Hf -2.49 1.12 -1.70; Hf 2.38 2.00 1.30; Hf 0.04 -2.31 2.45; O -1.04 2.63 -2.10; Hf -3.01 -1.87 -0.23"}, "cell 4": {"from_its_crystal_eV": 1.43, "film's_bonds_changed": {"broken": {"Hf–O": 23}, "made": {"Hf–O": 26}}, "neighbours_Å": "O 2.63, Hf 3.19, Hf 3.21", "guest's_Bader_charge_e": 0.34, "cell's_moment_μB": 1.0, "guest's_Hirshfeld_moment_μB": 0.31, "highest_filled_level": {"over_the_film's_valence_edge_eV": 3.0, "share_on_the_guest": 0.31}, "atoms_within_3.6_Å_of_the_guest_xyz": "O 1.32 -0.84 -2.11; O 1.18 -2.51 0.09; O 0.62 2.74 0.70; O -2.85 0.53 -0.08; O 0.81 0.48 2.75; Hf 1.52 2.56 -1.15; Hf -2.78 -1.21 1.06; O 0.15 1.93 -2.65; O -2.03 -0.04 2.60; O -1.24 -2.43 1.96; O -1.48 -0.50 -2.97; O 3.37 -1.00 -0.05"}}}, "+1": {"mean_from_its_crystal_eV": {"r²SCAN": 0.47, "r²SCAN+rVV10": 0.13, "PBEsol": 0.31}, "mean_from_the_free_atom_eV": {"r²SCAN": -1.62, "r²SCAN+rVV10": -2.23, "PBEsol": -2.07, "HSE06": -1.31, "DD-PBE0": -1.3}, "r²SCAN_lowest_sites": {"cell 1": {"from_its_crystal_eV": 1.58, "charge_correction_in_that_eV": 0.11, "film's_bonds_changed": {"broken": {"Hf–O": 6}, "made": {"Hf–O": 7}}, "neighbours_Å": "O 2.55, O 2.59, O 2.60, O 2.66, Hf 3.00", "guest's_Bader_charge_e": 0.67, "cell's_moment_μB": 0, "highest_filled_level": {"over_the_film's_valence_edge_eV": 0.17, "share_on_the_guest": 0.27}, "atoms_within_3.6_Å_of_the_guest_xyz": "O -1.31 -1.92 1.04; O 0.96 -0.83 -2.25; O 1.92 -0.92 1.49; O 1.13 1.87 1.52; O 0.29 2.09 -1.82; O -2.78 0.78 -0.21; Hf -1.75 2.03 -1.34; O 2.98 0.23 -0.48; Hf 0.33 -1.78 2.44; O -0.97 2.91 0.38; O -1.44 -2.15 -1.75; O -2.01 0.07 -2.65; Hf 1.05 3.23 -0.22; Hf 2.68 -1.66 -1.35; O -1.94 1.25 2.55; Hf 3.05 1.04 1.53; Hf 1.58 1.00 -3.06; Hf -0.94 -3.46 -0.27"}, "cell 2": {"from_its_crystal_eV": 0.13, "charge_correction_in_that_eV": 0.08, "film's_bonds_changed": {"broken": {"Hf–O": 24}, "made": {"Hf–O": 30}}, "neighbours_Å": "O 2.37, O 2.48, Hf 3.29", "guest's_Bader_charge_e": 0.71, "cell's_moment_μB": 0, "highest_filled_level": {"over_the_film's_valence_edge_eV": -0.16, "share_on_the_guest": 0.24}, "atoms_within_3.6_Å_of_the_guest_xyz": "O 0.14 -2.03 1.21; O -2.04 0.12 -1.41; O 1.88 0.08 -2.00; O 2.36 -1.41 0.06; O -0.29 -2.32 -1.82; O -0.90 0.47 2.80; O -2.57 1.35 1.13; Hf -2.04 2.18 -1.03; Hf -0.64 2.42 2.13; Hf 3.36 0.32 -0.38; Hf 1.94 -1.90 2.12; O 2.92 0.05 1.84; O -0.98 3.32 0.37; O 2.76 2.09 0.38; Hf 0.98 -1.43 -3.07"}, "cell 3": {"from_its_crystal_eV": 0.33, "charge_correction_in_that_eV": 0.1, "film's_bonds_changed": "none", "neighbours_Å": "O 2.43, O 2.54, O 2.66", "guest's_Bader_charge_e": 0.73, "cell's_moment_μB": 0, "highest_filled_level": {"over_the_film's_valence_edge_eV": 0.38, "share_on_the_guest": 0.32}, "atoms_within_3.6_Å_of_the_guest_xyz": "O 0.75 -2.24 0.57; O -1.81 -1.22 1.29; O 0.57 0.84 -2.46; O -2.03 -0.68 -1.79; O -1.37 1.31 2.16; O 1.20 0.88 2.49; O 0.52 2.95 0.42; O 2.54 1.71 -0.54; Hf 0.93 2.55 -1.63; Hf -0.06 -2.19 2.56; Hf -2.68 1.33 -1.71; Hf 2.28 2.16 1.42; O -1.15 2.70 -1.99; Hf -3.11 -1.71 -0.17"}, "cell 4": {"from_its_crystal_eV": -0.18, "charge_correction_in_that_eV": 0.04, "film's_bonds_changed": {"broken": {"Hf–O": 15}, "made": {"Hf–O": 17}}, "neighbours_Å": "O 2.36, O 2.42, O 2.60, Hf 3.27", "guest's_Bader_charge_e": 0.73, "cell's_moment_μB": 0, "highest_filled_level": {"over_the_film's_valence_edge_eV": 0.55, "share_on_the_guest": 0.35}, "atoms_within_3.6_Å_of_the_guest_xyz": "O -1.00 1.82 -1.13; O 2.03 -0.23 -1.30; O -0.91 -2.12 -1.20; O 1.54 2.30 0.00; O 1.91 -1.16 1.95; O -0.78 -2.49 1.51; O -1.20 0.22 2.84; Hf 1.14 -2.88 1.05; Hf -0.21 3.41 -0.21; Hf 1.05 0.11 3.32; Hf -2.30 -2.76 0.10"}}}, "+2": {"mean_from_its_crystal_eV": {"r²SCAN": 2.13, "r²SCAN+rVV10": 1.78, "PBEsol": 1.94}, "mean_from_the_free_atom_eV": {"r²SCAN": 0.05, "r²SCAN+rVV10": -0.57, "PBEsol": -0.45, "HSE06": 0.22, "DD-PBE0": 0.23}, "r²SCAN_lowest_sites": {"cell 1": {"from_its_crystal_eV": 3.32, "charge_correction_in_that_eV": 0.35, "film's_bonds_changed": {"broken": {"Hf–O": 7}, "made": {"Hf–O": 8}}, "neighbours_Å": "O 2.22, O 2.44, O 2.46, O 2.59, O 2.70, Hf 2.99", "guest's_Bader_charge_e": 1.06, "cell's_moment_μB": 1.0, "guest's_Hirshfeld_moment_μB": 0.33, "highest_filled_level": {"over_the_film's_valence_edge_eV": 0.28, "share_on_the_guest": 0.32}, "lowest_empty_level": {"over_the_film's_valence_edge_eV": 0.92, "share_on_the_guest": 0.34}, "atoms_within_3.6_Å_of_the_guest_xyz": "O 1.64 -0.83 1.25; O -1.22 -1.86 0.99; O 0.96 -0.79 -2.12; O 1.11 1.84 1.46; O -2.60 0.71 -0.19; O 0.33 2.06 -1.79; Hf -1.70 2.04 -1.37; Hf 0.36 -1.82 2.48; O -0.93 2.94 0.35; O 3.07 0.25 -0.45; O -1.41 -2.18 -1.77; O -1.97 0.05 -2.67; Hf 2.73 -1.63 -1.28; Hf 1.10 3.24 -0.24; O -1.90 1.26 2.58; Hf -0.88 -3.47 -0.27; Hf 1.65 0.99 -3.04"}, "cell 2": {"from_its_crystal_eV": 2.08, "charge_correction_in_that_eV": 0.34, "film's_bonds_changed": {"broken": {"Hf–O": 24}, "made": {"Hf–O": 30}}, "neighbours_Å": "O 2.19, O 2.23, O 2.48", "guest's_Bader_charge_e": 1.06, "cell's_moment_μB": 1.0, "guest's_Hirshfeld_moment_μB": 0.34, "highest_filled_level": {"over_the_film's_valence_edge_eV": -0.17, "share_on_the_guest": 0.33}, "lowest_empty_level": {"over_the_film's_valence_edge_eV": 0.72, "share_on_the_guest": 0.35}, "atoms_within_3.6_Å_of_the_guest_xyz": "O 0.35 -1.59 1.47; O -1.83 0.49 -1.17; O -0.06 -1.90 -1.59; O 2.55 -1.03 0.25; O 2.05 0.46 -1.80; O -0.63 0.83 2.93; O -2.31 1.81 1.35; Hf -1.83 2.57 -0.82; O -1.27 -3.04 0.24; Hf 1.20 -1.05 -2.92; Hf 2.18 -1.52 2.32; Hf 0.81 -3.43 -0.37"}, "cell 3": {"from_its_crystal_eV": 1.99, "charge_correction_in_that_eV": 0.35, "film's_bonds_changed": "none", "neighbours_Å": "O 2.27, O 2.41, O 2.43, O 2.50", "guest's_Bader_charge_e": 1.12, "cell's_moment_μB": 1.0, "guest's_Hirshfeld_moment_μB": 0.36, "highest_filled_level": {"over_the_film's_valence_edge_eV": 0.31, "share_on_the_guest": 0.34}, "lowest_empty_level": {"over_the_film's_valence_edge_eV": 0.97, "share_on_the_guest": 0.37}, "atoms_within_3.6_Å_of_the_guest_xyz": "O 0.76 -2.05 0.64; O 0.66 0.88 -2.15; O -1.74 -1.02 1.35; O -1.87 -0.52 -1.58; O 1.14 0.88 2.57; O -1.38 1.41 2.30; O 0.47 3.00 0.55; O 2.53 1.87 -0.35; Hf 0.94 2.71 -1.46; Hf -0.03 -2.06 2.69; Hf -2.72 1.45 -1.59; Hf -3.12 -1.63 -0.02; O -1.14 2.78 -1.88; Hf 2.25 2.26 1.61"}, "cell 4": {"from_its_crystal_eV": 1.15, "charge_correction_in_that_eV": 0.23, "film's_bonds_changed": {"broken": {"Hf–O": 16}, "made": {"Hf–O": 17}}, "neighbours_Å": "O 2.23, O 2.24, O 2.40, O 2.66", "guest's_Bader_charge_e": 1.15, "cell's_moment_μB": 1.0, "guest's_Hirshfeld_moment_μB": 0.39, "highest_filled_level": {"over_the_film's_valence_edge_eV": 0.48, "share_on_the_guest": 0.36}, "lowest_empty_level": {"over_the_film's_valence_edge_eV": 1.19, "share_on_the_guest": 0.39}, "atoms_within_3.6_Å_of_the_guest_xyz": "O 1.92 -0.21 -1.11; O -1.11 1.75 -0.84; O -0.97 -1.95 -1.00; O 1.42 2.24 0.22; O -0.81 -2.20 1.65; O 1.81 -1.08 2.09; O -1.25 0.28 2.94; Hf 1.06 -2.87 1.27; Hf -0.30 3.43 0.00; Hf 2.93 1.67 -1.14; Hf -2.35 -2.70 0.32"}}}, "+3": {"mean_from_its_crystal_eV": {"r²SCAN": 3.2, "r²SCAN+rVV10": 2.83, "PBEsol": 2.92}, "mean_from_the_free_atom_eV": {"r²SCAN": 1.12, "r²SCAN+rVV10": 0.48, "PBEsol": 0.53, "HSE06": 0.99, "DD-PBE0": 1.02}, "r²SCAN_lowest_sites": {"cell 1": {"from_its_crystal_eV": 4.42, "charge_correction_in_that_eV": 0.69, "film's_bonds_changed": {"broken": {"Hf–O": 10}, "made": {"Hf–O": 7}}, "neighbours_Å": "O 2.06, O 2.17, O 2.38, O 2.44, O 2.51, O 2.57", "guest's_Bader_charge_e": 1.56, "cell's_moment_μB": 0, "lowest_empty_level": {"over_the_film's_valence_edge_eV": 1.73, "share_on_the_guest": 0.35}, "atoms_within_3.6_Å_of_the_guest_xyz": "O 1.50 -1.14 0.83; O -2.09 0.58 -0.08; O 1.05 -0.76 -2.00; O -1.16 -1.86 1.07; O 1.16 1.69 1.44; O 0.39 1.91 -1.67; Hf -1.64 2.07 -1.38; O -1.33 -2.12 -1.67; Hf 0.45 -1.85 2.48; O -0.84 3.02 0.30; O 3.18 0.38 -0.30; O -1.86 0.09 -2.67; Hf 2.85 -1.50 -1.04; Hf 1.21 3.24 -0.23; O -1.82 1.33 2.70; Hf -0.82 -3.45 -0.20; Hf -3.18 -1.22 -1.11"}, "cell 2": {"from_its_crystal_eV": 3.02, "charge_correction_in_that_eV": 0.62, "film's_bonds_changed": {"broken": {"Hf–O": 26}, "made": {"Hf–O": 32}}, "neighbours_Å": "O 2.00, O 2.03, O 2.26, O 2.32, O 2.52", "guest's_Bader_charge_e": 1.59, "cell's_moment_μB": 0, "lowest_empty_level": {"over_the_film's_valence_edge_eV": 2.12, "share_on_the_guest": 0.35}, "atoms_within_3.6_Å_of_the_guest_xyz": "O -0.98 1.16 -1.31; O 1.07 -0.79 1.52; O -0.66 -2.14 0.29; O 0.75 -1.34 -1.74; O -2.30 -0.09 1.03; O 0.15 1.47 2.76; O -1.45 2.57 1.20; O -2.65 -1.16 -1.42; Hf -3.23 0.64 -0.66; Hf -1.71 0.80 2.80; Hf 0.09 -2.49 2.30; Hf 1.76 -2.85 -0.62; O 3.39 -0.42 0.10; O -1.35 -1.25 2.92; Hf -1.02 3.22 -0.97; Hf -1.21 -2.29 -2.38"}, "cell 3": {"from_its_crystal_eV": 3.53, "charge_correction_in_that_eV": 0.81, "film's_bonds_changed": "none", "neighbours_Å": "O 2.00, O 2.02, O 2.46, O 2.57", "guest's_Bader_charge_e": 1.59, "cell's_moment_μB": 0, "lowest_empty_level": {"over_the_film's_valence_edge_eV": 1.87, "share_on_the_guest": 0.37}, "atoms_within_3.6_Å_of_the_guest_xyz": "O -0.01 1.44 -1.38; O 0.06 -1.50 1.34; O -2.35 -0.04 -0.70; O 1.92 -1.63 -0.50; O 1.74 2.27 0.40; O -0.21 -0.83 -2.77; O -0.33 -2.94 -1.30; Hf -1.98 -1.62 -2.06; O -2.45 -0.59 2.21; Hf 0.21 3.33 -0.61; O 2.31 -0.30 -2.55; Hf 2.24 -2.13 1.58; Hf 1.35 -2.21 -2.41; O 0.41 1.30 3.31; Hf 0.83 1.00 -3.34; O -2.55 -2.53 -0.20"}, "cell 4": {"from_its_crystal_eV": 1.81, "charge_correction_in_that_eV": 0.56, "film's_bonds_changed": {"broken": {"Hf–O": 17}, "made": {"Hf–O": 19}}, "neighbours_Å": "O 2.14, O 2.14, O 2.17, O 2.17", "guest's_Bader_charge_e": 1.63, "cell's_moment_μB": 0, "lowest_empty_level": {"over_the_film's_valence_edge_eV": 2.14, "share_on_the_guest": 0.37}, "atoms_within_3.6_Å_of_the_guest_xyz": "O 2.12 -0.21 -0.17; O -0.62 -2.02 -0.34; O -0.76 0.72 -1.90; O -1.04 1.67 0.93; O 1.71 2.24 1.12; O -0.54 -2.02 2.39; O 0.03 -1.51 -2.99; O 1.88 2.17 -1.92; Hf -2.20 2.09 -1.67; Hf -1.94 -2.78 1.08; Hf 0.09 3.51 0.73"}}}}, "doubts": ["Some of these results are doubtful; see the notes after them."], "notes_on_the_results": {"doubts": ["At charge 0 in cell 2, the film ends 0.45 eV lower in r²SCAN once the guest is taken out again, and that gain isn't counted.", "At charge +1 in cell 2, the film ends 0.45 eV lower in r²SCAN once the guest is taken out again, and that gain isn't counted.", "At charge +2 in cell 2, the film ends 0.45 eV lower in r²SCAN once the guest is taken out again, and that gain isn't counted.", "At charge +3 in cell 2, the film ends 0.45 eV lower in r²SCAN once the guest is taken out again, and that gain isn't counted.", "At charge +3, the cells' sites rank quite differently in PBEsol than in r²SCAN, so the mean there is probably too high, and its levels unsure."]}, "run_times": ["the guest's starting places, by geometry alone, 4 runs: 6 to 7 s each on 4 vCPUs (AMD EPYC 9755).", "relaxations with a learned potential, and not DFT, 32 runs (109 atoms): 6 to 33 s each on one shared H100.", "relaxations at each charge, in r²SCAN at the searches' cutoff, in our DFT code, 4 runs (109 atoms): 85 to 105 s each on one H100.", "relaxations at each charge, in r²SCAN at the searches' cutoff, in our DFT code, 15 runs (109 atoms): 243 to 933 s each on 4 vCPUs (AMD EPYC 9755).", "relaxations of the film with the guest taken out, in r²SCAN at the searches' cutoff, in our DFT code, 12 runs (108 atoms): 184 to 577 s each on 4 vCPUs (AMD EPYC 9755).", "single points in r²SCAN, with the search for lower states, in our DFT code, 11 runs (108 atoms): 112 to 440 s each on 8 vCPUs (AMD EPYC 9755).", "single points in r²SCAN, then r²SCAN+rVV10, then PBEsol, with the search for lower states, in our DFT code, 20 runs (108 to 109 atoms): 116 to 775 s each on 8 vCPUs (AMD EPYC, AMD EPYC 9755).", "single points in HSE06, then DD-PBE0, with the search for lower states, in our DFT code, 4 runs (108 atoms): 16 to 25 s each on one H200.", "single points in HSE06, then DD-PBE0, with the search for lower states, in our DFT code, 16 runs (109 atoms): 19 to 57 s each on one H100.", "the free atom in r²SCAN, in our DFT code (1 atoms): 1,729 s on 8 vCPUs (Intel Xeon).", "the free atom in r²SCAN+rVV10, in our DFT code (1 atoms): 663 s on 8 vCPUs (AMD EPYC).", "the free atom in PBEsol, in our DFT code (1 atoms): 1,357 s on 8 vCPUs (Intel Xeon).", "the free atom in HSE06, in our DFT code (1 atoms): 475 s on 8 vCPUs (Intel Xeon).", "the free atom in DD-PBE0, in our DFT code (1 atoms): 306 s on 8 vCPUs (AMD EPYC 9755).", "the guest's own crystal, relaxed in r²SCAN, in our DFT code (2 atoms): 27 s on 8 vCPUs (AMD EPYC).", "the guest's own crystal, relaxed in r²SCAN+rVV10, in our DFT code (2 atoms): 35 s on 8 vCPUs (Intel Xeon).", "the guest's own crystal, relaxed in PBEsol, in our DFT code (2 atoms): 21 s on 8 vCPUs (Intel Xeon)."]}